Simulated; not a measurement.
{"formula": "V2O3F3", "space_group": "C2", "property": "effective masses", "method": {"name": "r²SCAN+U without spin–orbit coupling or phonons, as the bare bands' conductivity masses, averaged over each edge's carriers at 300 K", "program": "The DFT code and BoltzTraP2 26.3.1"}, "notes": ["A carrier's mass is the harmonic mean over directions.", "The distance to the next band is the least at one k-point, among the states within 0.1 eV of the edge.", "The moments are held in their order, which a real crystal may have lost at 300 K. Another order, even of nearly the same energy, can halve or double a heavy mass.", "Values are capped at 50 mₑ. A heavier mass is only rough, and the interpolation's noise can make it far too light.", "These masses can depend strongly on the U, and with the same U two codes differed by a quarter in one of our tests. Real carriers in such a crystal may hop as small polarons, which are left out.", "The remaining notes are on the crystal's structure and ground state.", "r²SCAN+U can choose the wrong magnetic order, or give one to a crystal that really has none.", "A U can give moments to a compound with one d electron that really has none, as it does the metal SrVO₃, and VO₂, whose ions really pair."], "caution": "Some of these results are doubtful; see the notes after them.", "values": {"electron_mass_mₑ": 3.3, "electron_masses_by_direction_mₑ": {"at 5° from [10−1]": 1.8, "at 7° from [101]": 5.6, "along b": 6.0}, "electron_density_of_states_mass_mₑ": 8.2, "effective_density_of_conduction_states_at_300_K_per_cm3": 5.9e+20, "distance_to_the_next_conduction_band_of_its_spin_eV": 0.03, "hole_mass_mₑ": 10, "hole_masses_by_direction_mₑ": {"along b": 3.4, "at 5° from [101]": "over 50", "at 3° from [10−1]": "over 50"}, "hole_density_of_states_mass_mₑ": 15, "effective_density_of_valence_states_at_300_K_per_cm3": 1.4e+21, "distance_to_the_next_valence_band_of_its_spin_eV": 0.0}, "structure": {"cell": {"a": 8.618, "b": 5.217, "c": 8.924, "beta": 104.83}, "sites": [["V", "4c", 0.1012, 0, 0.3623], ["V", "4c", 0.1265, 0.5217, 0.8742], ["O", "2a", 0, 0.5977, 0], ["O", "2b", 0, 0.117, 0.5], ["O", "4c", 0.0387, 0.8278, 0.7479], ["O", "4c", 0.2455, 0.4661, 0.7454], ["F", "4c", 0.0512, 0.3209, 0.2541], ["F", "4c", 0.1974, 0.2093, 0.9899], ["F", "4c", 0.2013, 0.753, 0.4963]], "relaxed_in": "r²SCAN+U (U = 1 eV on V)", "starting_structure": "a calculated one from the Materials Project"}, "ground_state": {"method": "r²SCAN+U", "program": "dft", "energy_above_hull_meV_per_atom": 55, "magnetic_order": "antiferromagnetic"}, "notes_on_the_results": {"notes": ["Holes: 3.41 mₑ along b, 190 at 5° from [101] and 830 at 3° from [10−1], with a harmonic mean of 10.0. Their density-of-states mass, with all bands and valleys, is 14.9 mₑ. At the edge's own wavevector, the next band of its spin lies 0.03 eV lower. Among the states within 0.1 eV of the edge, that vertical distance falls to zero.", "The gap of these bands, 1.31 eV, is well under HSE06's, 2.78, but HSE06 can overstate the gaps of such compounds, so either may be the nearer.", "The magnetic cell is twice as large as the crystal's primitive cell. That folds the bands, so the next band can be the same one, brought from another wavevector.", "The remaining notes are on the crystal's structure and ground state.", "Another structure of this formula, one from the Materials Project in space group P1, lies 44 meV per atom below the crystal."], "on_the_method": {"known_error": "We have no test on magnets or on bands as narrow as its electrons' and holes', whose masses depend strongly on the functional and the U, and whose real carriers often hop as small polarons."}}, "run_times": {"this_property": ["r²SCAN+U single point with band energies, 6 runs (32 atoms, 120 k-points, spin-polarised): from 51 s (bands at 2 k-points) to 6.4 min (bands at 320 k-points) on 16 vCPUs (Intel Xeon), summing to 20 min.", "BoltzTraP2, band interpolation and Boltzmann transport (32 atoms, 12 bands, 546 irreducible k-points): 5 s on 4 vCPUs (Intel Xeon).", "Together these used 5.3 vCPU-hours."]}}